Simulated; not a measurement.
{"formula": "Ca6PtO8", "space_group": "Fm-3m", "property": "Seebeck coefficient against doping and temperature", "of": {"carriers": "electrons"}, "method": {"name": "Boltzmann equation at a constant relaxation time, on HSE06's bands with spin–orbit coupling, as our own script fitted them to its levels and r²SCAN's", "program": "The DFT code and BoltzTraP2 26.3.1", "known_error": "In our only tests with gaps over 1 eV in r²SCAN, on three oxides and TiCoSb, whose gaps reach 2.2 eV, it fell short of all 14 measured coefficients, typically by a third."}, "notes": ["BoltzTraP2 interpolated the bands from 35 k-points that symmetry leaves distinct, and misses further points near the edges by about 1 meV.", "Each mass is that of one parabolic band with as many electrons and the same conductivity or Seebeck coefficient.", "While one sign of carrier conducts, the coefficient depends on how the relaxation time changes with energy, and not on its length. The second set of values has scattering in proportion to the density of states, which in doped crystals missed measurements by more, nearly always falling short, and sometimes had the wrong sign.", "The highest power factor is sought among the dopings of 10¹⁷ to 10²¹ per cm³ that give the coefficient the carriers' own sign, and leave the Fermi level within 0.5 eV of the gap.", "Doping only moves the Fermi level in the static crystal's bands, which is crude at 10²¹ per cm³. Phonon drag and polarons are left out, and whether the crystal can be so doped or so heated isn't calculated.", "The remaining notes are on the crystal's structure and ground state.", "In our tests on compounds of Rh, Ir, Pd, Pt or Au with oxygen or a halogen, the gap in r²SCAN was typically 30 to 50% narrower than HSE06's, which may itself be too wide.", "With spin–orbit coupling a gap in r²SCAN is usually too narrow, so it needn't be nearer the real one than the gap without."], "structure": {"cell": {"a": 9.444}, "sites": [["Ca", "24d", 0, 0.25, 0.25], ["Pt", "4a", 0, 0, 0], ["O", "8c", 0.25, 0.25, 0.25], ["O", "24e", 0.2206, 0, 0]], "relaxed_in": "r²SCAN", "starting_structure": "a guess, made by putting other elements into another crystal's structure, and relaxing or resizing it with learned potentials"}, "values": {"net_doping_per_cm3": [1e+18, 1e+19, 1e+20, 1e+21], "seebeck_coefficient_microvolt_per_K": {"300 K": [-552, -355, -170, -48], "600 K": [-642, -444, -251, -89], "900 K": [-693, -494, -298, -119]}, "seebeck_coefficient_with_scattering_by_density_of_states_microvolt_per_K": {"300 K": [-499, -303, -126, -13], "600 K": [-586, -389, -197, -44], "900 K": [-637, -439, -244, -75]}, "conductivity_over_relaxation_time_1e18_per_ohm_m_s": {"300 K": [0.036, 0.36, 3.5, 28], "600 K": [0.033, 0.32, 3.2, 26], "900 K": [0.029, 0.29, 2.8, 24]}, "fermi_level_above_the_conduction_band_bottom_eV": {"300 K": [-0.1, -0.04, 0.03, 0.2], "600 K": [-0.26, -0.14, -0.01, 0.19], "900 K": [-0.44, -0.26, -0.08, 0.16]}, "conductivity_mass_in_electron_masses": {"300 K": [0.79, 0.79, 0.81, 0.99], "600 K": [0.87, 0.87, 0.89, 1.1], "900 K": [0.98, 0.98, 1.0, 1.2]}, "seebeck_mass_in_electron_masses": {"300 K": [1.6, 1.6, 1.6, 1.6], "600 K": [1.6, 1.6, 1.6, 1.6], "900 K": [1.6, 1.6, 1.6, 1.5]}, "highest_power_factor_over_relaxation_time_1e10_W_per_m_K2_s": {"300 K": 10, "600 K": 25, "900 K": 38}, "doping_at_that_power_factor_per_cm3": {"300 K": 2e+20, "600 K": 4e+20, "900 K": 5e+20}, "seebeck_coefficient_at_that_power_factor_microvolt_per_K": {"300 K": -138, "600 K": -152, "900 K": -166}, "gap_of_these_bands_eV": 3.45}, "ground_state": {"method": "r²SCAN", "program": "dft", "energy_above_hull_meV_per_atom": 0, "magnetic_order": "none"}, "notes_on_the_results": {"notes": ["The bands are r²SCAN's, corrected by a fit to HSE06's own levels at 33 k-points. Near the edges the fit misses a point that is left out of it by about 1 meV, on average.", "The bands have a gap of 3.45 eV, against a gap of 2.11 eV in r²SCAN with spin–orbit coupling.", "Within 0.3 eV of their bottom, the conduction bands have minima at X (3 valleys). Valleys with a barrier of under 15 meV between them count as one."]}, "run_times": {"this_property": ["r²SCAN+SOC single point with band energies, 2 runs (15 atoms, 4×4×4 k-mesh): 12 s (bands at 16 k-points) and 19 s (bands at 40 k-points) on 16 vCPUs (AMD EPYC).", "r²SCAN+SOC single point with band energies, 2 runs (15 atoms, 4×4×4 k-mesh, bands at 3 k-points): 17 to 19 s each on 4 vCPUs (AMD EPYC).", "Gaussian-process model of a hybrid's correction to the bands, 3 runs: 1 to 2 s each on 4 vCPUs (AMD EPYC), summing to 4 s.", "HSE06+SOC single point with band energies, 2 runs (15 atoms, 16 k-points, light settings): 61 s (bands at 12 k-points) and 96 s (bands at 18 k-points) on 16 vCPUs (AMD EPYC).", "BoltzTraP2, band interpolation and Boltzmann transport (15 atoms, 5 bands, 35 irreducible k-points): 5 s on 4 vCPUs (AMD EPYC).", "BoltzTraP2, band interpolation and search for valleys (15 atoms, 5 bands, 35 irreducible k-points): 3 s on 4 vCPUs (AMD EPYC).", "Together these used 53 vCPU-minutes."]}}